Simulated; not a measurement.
{"title": "Selective deposition: binding and first reactions of Si₂Cl₆ [hexachlorodisilane] on amorphous SiO₂ with 4.1 OH per nm²", "notation": "A star marks what is bound to the surface. SiCl₃ is trichlorosilyl.", "series": [{"series": "Selective deposition: Si₂Cl₆ [hexachlorodisilane] on each surface", "what_changes": "the surface"}, {"series": "Selective deposition: each precursor on amorphous SiO₂ with 4.1 OH per nm²", "what_changes": "the precursor"}], "method": {"slab": "The slab was cut from a glass that the learned potential PET-MAD-S 1.6 quenched from the melt, and that r²SCAN+rVV10 relaxed to zero stress. Its lower part is held, and the cut bonds there are capped with H or OH. That potential chose which silanols to condense, and annealed the top, and r²SCAN+rVV10 then chose among several forms. For this record DFT relaxed all but the 34 held atoms of the slab's 101 (Si₂₉H₁₂O₆₀), in a periodic cell of 12.05 by 12.04 Å at 91° (1.45 nm²) that is 30 Å high.", "dft": "Plane-wave PAW DFT, with a cutoff of 540 eV (around which the plane waves fade out), the Γ point alone, Gaussian smearing of 0.01 eV and a dipole correction. Each gas is one molecule in a box, at the same cutoff. Structures were converged on r²SCAN+rVV10's own forces, to 0.03 eV/Å unless a doubt says otherwise, by our optimiser, in which a learned potential only chooses the next point. Each energy is then a single point with a search for lower electronic states, magnetic ones included. The values in HSE06-D3(BJ), optB88-vdW, rev-vdW-DF2 and ωB97M-V are such single points on r²SCAN+rVV10's structures, and not those methods' own minima or saddles.", "search_for_poses": "Poses of the whole molecule were proposed by the learned potential PET-MAD-S 1.6.0 and another learned potential, from 240 starts and by brief heating. DFT relaxed 6 of the lowest. The bound state is the lowest that stayed whole, of those and of the reactions' own starts, and a lower one may exist.", "search_for_reactions": "The sorts of reaction were chosen by rule, from the molecule's groups and the face's sites. Each was searched with the potential PET-MAD (PET-MAD-S 1.6, learned from r²SCAN without spin), with D3(BJ) added, from many docked starts at a few sites of each kind and from the lowest poses, by climbing from half-made bonds and by driving them. A second search with a learned potential proposed further paths. DFT followed the likeliest paths of the likeliest sorts, going by their tops and by how firmly their products are held. A product is its own path's, and a lower one may lie at another site. A saddle has a negative curvature in DFT, and was followed down on both sides. No barrier was searched for between the gas, the bound state and a path's own start. A lower path, or another reaction altogether, may exist.", "warnings": "The optimiser's points go through the program's interface for dynamics, which can warn of a trajectory's energy whenever the search jumps to an unrelated structure. A real change of electronic state at a given structure shows against its single point, and is then listed as a doubt.", "states": "All of these are r²SCAN+rVV10's, unless a key names another method. An atom's number is its place in the cell, and a bonded neighbour is any atom within about 1.3 times the sum of the covalent radii, which at a saddle can be a mere contact. Energies count from the surface before the step, with any arriving gas far away. An imaginary wavenumber is from DFT's curvature along a direction that the optimiser's model gave, so its size is a lower limit. Bader's charges are left out where their basins were doubtful, and on a slab with covalent bonds between like atoms, where their signs can mislead. Löwdin's are on another scale, and are too positive by the electrons that their orbitals miss, as their mean shows. A slab's gap and edges are those of the whole thin slab at its k-points, surface states and underside included, so they aren't the material's own. Where a molecule has no bound empty level, its LUMO is a state of its box. The dipole is the whole cell's, and is positive where its positive end is on top. Lists of vibrations hold the other atoms still, and so can give a smaller imaginary one. Positions are those of the molecule and the atoms that hold it, with the vacuum along +z."}, "known_errors": ["This method's transition states missed our check against measurements: r²SCAN+rVV10 put 18 of 19, mostly of small molecules on silicon and metals, lower against the gas than experiments do, and was off by 0.38 eV on average (76% of their mean size, or 3.7 decades in a rate at 250 °C), and rev-vdW-DF2 by 0.30 eV (59%). A second check judged r²SCAN+rVV10's mean errors by pass marks that we fixed beforehand. Its measurements are mostly of small molecules, and its desorptions mostly of weakly bound ones, near 200 K. The 55 free-energy barriers to desorption from metals were 22% off, mostly too high, which passes, but is no better than guessing one value for all (rev-vdW-DF2 was 30% off, mostly too low, and misses). Without Au and Ag r²SCAN+rVV10's error is 32%, which would miss. The 31 on bare oxides and graphite were 18% off, which passes (rev-vdW-DF2 was 29% off, and misses). The 20 prefactors of desorption were 1.5 decades off, mostly too high, which only just passes, but is no better than guessing one value for all. The 16 free-energy barriers to a first reaction on metals were 26% off, mostly too low, which misses (rev-vdW-DF2 was 26% off, mostly too low, and misses). The 14 free-energy barriers to a layer's decomposition on metals were 51% off, mostly too high, which misses, and is no better than guessing one value for all (rev-vdW-DF2 was 50% off, and misses). The worst was four times too high, in a perfect layer that left its fragments no free site, and 3 more layers gave no value. The 10 chances that a precursor reacts at a collision were 4.2 decades off, too high in 8, which misses, and is no better than guessing one value for all (rev-vdW-DF2 was 4.0 decades off, too high in 8, and misses). About half of those references are our estimates from the dose that saturates a face, whereas the calculation is for its best site. The 12 chances that H₂ or CH₄ reacts at a collision with a metal were 1.6 decades off, too high in 12, which passes (rev-vdW-DF2 was 1.0 decades off, too high in 10, and passes). The 43 full layers' densities were 27% off, which misses. On metals the outcome was right for 42 of 43 molecules that react on heating, and 18 of 27 that leave whole, which misses. Another 5 of its slowest cases hadn't ended. No rate was checked for a precursor of Mo, Ru or Hf, on a native oxide, or for any precursor on a layer.", "In r²SCAN+rVV10, 39 bound states moved by 0.02 eV on average (1% of the binding), and by 0.2 eV at most. The tops of 34 fastest reactions moved by 0.11 eV (11% of the barrier): four were lower by 0.1 to 0.5 eV, and three were higher, the worst by 0.8 and 1.2 eV. Once a slower reaction's top fell by 0.5 eV, which made it the fastest. Both searches share their potentials and their rules for sites, so they can miss the same path.", "Outside the rates, energies are electronic ones, extrapolated to no smearing, with no zero-point, thermal or entropy terms and no spin–orbit coupling. They hold for this slab and coverage, and the slab's size wasn't varied for this case.", "The face is one ideal slab, without steps, defects or impurities other than any that its description names, and it carries one such molecule in each cell.", "These are calculated steps on ideal slabs, and no forecast of whether or where a film grows, even where the methods agree. A rule that we built on such steps called 22 of 50 published cases of selective deposition rightly (44%), where always saying “no selectivity” gets 25.", "The SiO₂ slab isn't in its lowest form. The values here count from the slab as it was prepared, unless they say otherwise."], "doubts": ["This is one patch of 1.5 nm² of one glass, whose sites differ from each other and from other patches'. It has strained small rings, and hollows about 5 Å deep."], "binding": {"value": {"quantity": "adsorption energy, which is negative where it binds. With its sign turned it's the barrier to desorption, if none lies in the way of adsorption", "eV": {"r²SCAN+rVV10": -0.77, "HSE06-D3(BJ)": -0.97, "optB88-vdW": -1.03, "rev-vdW-DF2": -0.7, "ωB97M-V": -0.84}, "agreement": "The slab's 5 methods with dispersion agree on the sign, and span 0.33 eV, or 43% of r²SCAN+rVV10's value."}, "relaxed_poses_above_the_lowest_in_r²SCAN+rVV10_eV": "0.00, 0.01, 0.04, 0.04, 0.06, 0.24. These are the relaxations' own energies, before any search for a lower magnetic state.", "held_by": "1 hydrogen bond between its Cl and the face's H", "shortest_distances_Å": {"its Cl to the face's H": 2.35}, "states": {"the surface alone": {"bonded_neighbours_Å": {"Si75": "O73 1.61, O64 1.63, O80 1.63, O89 1.64", "H101": "O100 0.96"}, "bader_charges_e": {"Si75": 3.35, "H101": 0.62}, "loewdin_charges_e": {"Si75": 1.86, "H101": 0.45, "mean of all atoms": 0.07}, "gap_eV": {"r²SCAN+rVV10": 6.22, "HSE06-D3(BJ)": 7.34}, "band_edges_from_the_vacuum_eV": {"r²SCAN+rVV10": {"highest_filled": -8.15, "lowest_empty": -1.93}, "HSE06-D3(BJ)": {"highest_filled": -9.09, "lowest_empty": -1.75}}, "dipole_e_Å": -0.49}, "the free molecule": {"bonded_neighbours_Å": {"Cl103": "Si104 2.03", "Cl107": "Si102 2.03"}, "bader_charges_e": {"Cl103": -0.76, "Cl107": -0.76}, "loewdin_charges_e": {"Cl103": -0.2, "Cl107": -0.2, "mean of all atoms": 0.08}, "homo_lumo_gap_eV": {"r²SCAN+rVV10": 6.07, "HSE06-D3(BJ)": 6.81}}, "the bound molecule": {"bonded_neighbours_Å": {"Si75": "O73 1.61, O80 1.62, O64 1.62, O89 1.64", "H101": "O100 0.96", "Cl103": "Si104 2.04", "Cl107": "Si102 2.07"}, "loewdin_charges_e": {"Si75": 1.84, "H101": 0.41, "Cl103": -0.19, "Cl107": -0.21, "mean of all atoms": 0.07}, "gap_eV": {"r²SCAN+rVV10": 5.88, "HSE06-D3(BJ)": 6.67}, "dipole_e_Å": -0.45}}, "vibrations": {"method": "r²SCAN+rVV10, harmonic, with imaginary wavenumbers written as negative", "moving_atoms": "Cl6Si2", "zero_point_energy_less_the_reactants_eV": 0.02, "wavenumbers_per_cm": [625, 612, 600, 588, 558, 448, 348, 236, 211, 209, 179, 173, 131, 127, 123, 72, 63, 59, 51, 42, 34, 33, 28, 16]}, "positions_Å": "O64 12.30 9.31 13.33; O73 14.33 9.51 14.88; Si75 13.23 8.46 14.36; O80 12.19 7.79 15.41; O89 14.01 7.18 13.72; O100 11.11 5.37 15.88; H101 11.89 4.82 16.02; Si102 14.93 3.25 17.10; Cl103 15.08 6.76 16.91; Si104 16.26 5.11 16.64; Cl105 17.82 5.20 17.93; Cl106 16.86 4.99 14.71; Cl107 13.49 3.16 15.62; Cl108 15.96 1.52 17.06; Cl109 13.97 3.49 18.88"}, "reactions": [{"sort": "exchange of its Cl with the face's O–H", "equation": "O–H* + Si₂Cl₆ → O–Si(SiCl₃)Cl₂* + HCl", "reacting_bonds": {"where_the_path's_search_began": "at an OH bonded to one Si, with the proton of a neighbour, an OH bonded to one Si", "bonds_to_form": ["H99–Cl109", "Si102–O96"], "bonds_to_break": ["O98–H99", "Si102–Cl109"], "pairs_that_the_search_drew_together": ["H97–O98"], "bonds_free_to_break_or_stay": ["O96–H97"]}, "outcome": "Two saddles were found on the path.", "doubts": ["Some of these results are doubtful; see the notes after them."], "clusters": "A value “on a cluster” is the slab's in ωB97M-V, plus the named method's less ωB97M-V's on H8Cl6O2Si4, which is cut from each structure around the reacting atoms, with H on its 6 cut bonds. A gas is its own cluster. Those runs are the DFT code's, all-electron and scalar-relativistic, with the functionals in x2c-TZVPPall with added diffuse functions, and with no counterpoise correction. CCSD(T) is on restricted Hartree–Fock orbitals, with a frozen core and frozen natural orbitals, in x2c-TZVPPall, and MP2 adds the step to x2c-QZVPPall with diffuse functions, without extrapolating. Whatever the cluster leaves out, such as most of a molecule's binding by dispersion, stays the hybrid's. As a test of the cut, the change from r²SCAN+rVV10 to ωB97M-V in the barrier differs by 0.00 eV between cluster and slab, or 1% of that value.", "values": [{"quantity": "barrier, from the bound molecule to the highest saddle", "eV": {"r²SCAN+rVV10": 0.79, "HSE06-D3(BJ)": 0.92, "optB88-vdW": 0.9, "rev-vdW-DF2": 0.81, "ωB97M-V": 0.86}, "agreement": "The slab's 5 methods with dispersion span 0.13 eV, or 16% of r²SCAN+rVV10's value."}, {"quantity": "energy of the highest saddle, from the reactants apart", "eV": {"r²SCAN+rVV10": 0.02, "CCSD(T) on a cluster": 0.14, "HSE06-D3(BJ)": -0.05, "optB88-vdW": -0.13, "rev-vdW-DF2": 0.12, "ωB97M-V": 0.02}, "agreement": "The slab's 5 methods with dispersion disagree on the sign, and span 0.25 eV."}, {"quantity": "reaction energy with all the products on the surface, from the reactants apart", "eV": {"r²SCAN+rVV10": -0.94, "CCSD(T) on a cluster": -1.0, "HSE06-D3(BJ)": -1.07, "optB88-vdW": -1.18, "rev-vdW-DF2": -0.86, "ωB97M-V": -0.98}, "agreement": "The slab's 5 methods with dispersion agree on the sign, and span 0.32 eV, or 34% of r²SCAN+rVV10's value."}, {"quantity": "reaction energy with the by-product in the gas, from the reactants apart", "eV": {"r²SCAN+rVV10": -0.55, "CCSD(T) on a cluster": -0.68, "HSE06-D3(BJ)": -0.67, "optB88-vdW": -0.77, "rev-vdW-DF2": -0.49, "ωB97M-V": -0.65}, "agreement": "The slab's 5 methods with dispersion agree on the sign, and span 0.28 eV, or 51% of r²SCAN+rVV10's value."}, {"quantity": "desorption energy of the by-product, which includes the surface's relaxation afterwards, with no barrier searched for", "eV": {"r²SCAN+rVV10": 0.39, "CCSD(T) on a cluster": 0.32, "HSE06-D3(BJ)": 0.4, "optB88-vdW": 0.41, "rev-vdW-DF2": 0.37, "ωB97M-V": 0.33}, "agreement": "The slab's 5 methods with dispersion agree on the sign, and span 0.08 eV, or 21% of r²SCAN+rVV10's value."}], "states": [{"state": "the path's start", "is": "a minimum", "energy_eV": -0.41, "lengths_Å": {"H99–Cl109": 3.26, "Si102–O96": 3.26, "O98–H99": 0.96, "Si102–Cl109": 2.04, "H97–O98": 1.78, "O96–H97": 0.97}, "bonded_neighbours_Å": {"O96": "H97 0.97, Si72 1.61", "H97": "O96 0.97", "O98": "H99 0.96, Si74 1.63", "H99": "O98 0.96", "Si102": "Cl108 2.03, Cl109 2.04, Cl107 2.04, Si104 2.33", "Cl109": "Si102 2.04"}, "bader_charges_e": {"O96": -1.49, "H97": 0.65, "O98": -1.44, "H99": 0.62, "Si102": 2.32, "Cl109": -0.76, "sum over the atoms from the gas": 0.01}, "gap_eV": {"r²SCAN+rVV10": 5.94, "HSE06-D3(BJ)": 6.66}, "dipole_e_Å": -0.26}, {"state": "saddle 1", "is": "a saddle", "energy_eV": 0.02, "lengths_Å": {"H99–Cl109": 2.4, "Si102–O96": 1.88, "O98–H99": 0.97, "Si102–Cl109": 2.19, "H97–O98": 1.59, "O96–H97": 1.01}, "angles_deg": {"O98–H99–Cl109": 118, "Si102–Cl109–H99": 100, "Cl109–Si102–O96": 84, "H97–O96–Si102": 109}, "imaginary_wavenumber_per_cm": 19, "bonded_neighbours_Å": {"O96": "H97 1.01, Si72 1.70, Si102 1.88", "H97": "O96 1.01", "O98": "H99 0.97, Si74 1.63", "H99": "O98 0.97", "Si102": "O96 1.88, Cl108 2.04, Cl107 2.16, Cl109 2.19, Si104 2.36", "Cl109": "Si102 2.19"}, "bader_charges_e": {"O96": -1.56, "H97": 0.68, "O98": -1.46, "H99": 0.65, "Si102": 2.49, "Cl109": -0.75}, "gap_eV": {"r²SCAN+rVV10": 4.5, "HSE06-D3(BJ)": 5.22}, "dipole_e_Å": -0.78}, {"state": "intermediate 1", "is": "a minimum", "energy_eV": -0.08, "lengths_Å": {"H99–Cl109": 2.36, "Si102–O96": 1.79, "O98–H99": 0.97, "Si102–Cl109": 2.22, "H97–O98": 1.5, "O96–H97": 1.03}}, {"state": "saddle 2", "is": "a saddle", "energy_eV": -0.01, "lengths_Å": {"H99–Cl109": 1.97, "Si102–O96": 1.72, "O98–H99": 1.01, "Si102–Cl109": 2.34, "H97–O98": 1.15, "O96–H97": 1.27}, "angles_deg": {"O98–H99–Cl109": 138, "Si102–Cl109–H99": 91, "Cl109–Si102–O96": 88, "H97–O96–Si102": 109}, "imaginary_wavenumber_per_cm": 297, "bonded_neighbours_Å": {"O96": "Si72 1.68, Si102 1.72", "H97": "O98 1.15", "O98": "H99 1.01, H97 1.15, Si74 1.66", "H99": "O98 1.01", "Si102": "O96 1.72, Cl108 2.04, Cl107 2.22, Cl109 2.34, Si104 2.36", "Cl109": "Si102 2.34"}, "bader_charges_e": {"O96": -1.62, "H97": 0.67, "O98": -1.45, "H99": 0.66, "Si102": 2.42, "Cl109": -0.72}, "gap_eV": {"r²SCAN+rVV10": 5.09, "HSE06-D3(BJ)": 5.82}, "dipole_e_Å": -0.85}, {"state": "the path's end", "is": "a minimum", "energy_eV": -0.94, "lengths_Å": {"H99–Cl109": 1.31, "Si102–O96": 1.63, "O98–H99": 1.77, "Si102–Cl109": 5.14, "H97–O98": 0.98, "O96–H97": 1.81}, "bonded_neighbours_Å": {"O96": "Si102 1.63, Si72 1.66", "H97": "O98 0.98", "O98": "H97 0.98, Si74 1.63", "H99": "Cl109 1.31", "Si102": "O96 1.63, Cl108 2.03, Cl107 2.04, Si104 2.34", "Cl109": "H99 1.31"}, "bader_charges_e": {"O96": -1.67, "H97": 0.64, "O98": -1.46, "H99": 0.39, "Si102": 2.41, "Cl109": -0.4}, "gap_eV": {"r²SCAN+rVV10": 5.99, "HSE06-D3(BJ)": 6.8}, "dipole_e_Å": -0.56}, {"state": "the surface after the step", "is": "a minimum", "lengths_Å": {"Si102–O96": 1.63, "H97–O98": 0.97, "O96–H97": 1.88}, "bonded_neighbours_Å": {"O96": "Si102 1.63, Si72 1.65", "H97": "O98 0.97", "O98": "H97 0.97, Si74 1.61", "Si102": "O96 1.63, Cl108 2.03, Cl107 2.04, Si104 2.34"}, "bader_charges_e": {"O96": -1.67, "H97": 0.64, "O98": -1.47, "Si102": 2.42}, "gap_eV": {"r²SCAN+rVV10": 6.03, "HSE06-D3(BJ)": 6.83}, "band_edges_from_the_vacuum_eV": {"r²SCAN+rVV10": {"highest_filled": -7.99, "lowest_empty": -1.96}, "HSE06-D3(BJ)": {"highest_filled": -8.53, "lowest_empty": -1.7}}, "dipole_e_Å": -0.46}, {"state": "the leaving gas", "is": "a molecule of HCl", "lengths_Å": {"H99–Cl109": 1.28}, "bonded_neighbours_Å": {"H99": "Cl109 1.28", "Cl109": "H99 1.28"}, "bader_charges_e": {"H99": 0.29, "Cl109": -0.29}, "homo_lumo_gap_eV": {"r²SCAN+rVV10": 7.77, "HSE06-D3(BJ)": 8.29}}], "vibrations_at_its_top": {"method": "r²SCAN+rVV10, harmonic, with imaginary wavenumbers written as negative", "moving_atoms": "H2Cl6OSi2", "zero_point_energy_less_the_reactants_eV": -0.01, "wavenumbers_per_cm": [3643, 2852, 1390, 894, 703, 667, 601, 572, 559, 544, 486, 442, 377, 368, 336, 291, 253, 217, 207, 186, 180, 170, 140, 127, 118, 89, 80, 65, 56, 46, 23, 17, -22]}, "positions_Å": {"saddle 1": "Si72 8.38 6.51 14.71; Si74 7.42 1.92 14.78; O96 7.40 5.65 15.80; H97 7.53 4.65 15.83; O98 7.46 3.07 15.94; H99 7.34 2.89 16.88; Si102 5.95 6.13 16.90; Cl103 3.82 5.31 19.86; Si104 3.86 5.55 17.83; Cl105 2.37 6.92 17.42; Cl106 3.26 3.77 16.96; Cl107 4.94 6.58 15.04; Cl108 6.51 7.95 17.62; Cl109 6.87 4.75 18.33", "the surface after the step": "Si72 8.40 6.53 14.69; Si74 7.41 1.93 14.82; O96 7.34 5.73 15.67; H97 7.61 3.88 15.87; O98 7.47 2.94 16.07; Si102 6.10 6.11 16.65; Cl103 4.83 2.94 18.06; Si104 4.45 4.46 16.78; Cl105 2.80 5.46 17.52; Cl106 3.99 3.77 14.93; Cl107 5.15 7.77 15.93; Cl108 6.80 6.49 18.53"}, "notes_on_the_results": {"doubts": ["At saddle 1 none of the step's own bonds is clearly forming or breaking: each is either well beyond a bond's length or little changed by the unstable mode, in which Cl107 moves most. So it's either a very loose saddle or that of another motion on the way, such as a group's turning. Values that rest on it are this path's, and a better path may lie lower."]}}, {"sort": "exchange of its SiCl₃ with the face's O–H", "equation": "O–H* + Si₂Cl₆ → O–SiCl₃* + SiHCl₃", "reacting_bonds": {"where_the_path's_search_began": "at an OH bonded to one Si, with that group's own hydrogen", "bonds_to_form": ["H93–Si104", "Si102–O92"], "bonds_to_break": ["O92–H93", "Si102–Si104"]}, "outcome": "One saddle was found on the path. The product has a lower form, which a learned potential found and DFT relaxed, and the way to it wasn't calculated.", "doubts": ["Some of these results are doubtful; see the notes after them."], "values": [{"quantity": "barrier, from the bound molecule to the highest saddle", "eV": {"r²SCAN+rVV10": 1.71, "HSE06-D3(BJ)": 1.73, "optB88-vdW": 1.74, "rev-vdW-DF2": 1.63, "ωB97M-V": 1.78}, "agreement": "The slab's 5 methods with dispersion span 0.15 eV, or 9% of r²SCAN+rVV10's value."}, {"quantity": "energy of the highest saddle, from the reactants apart", "eV": {"r²SCAN+rVV10": 0.93, "HSE06-D3(BJ)": 0.76, "optB88-vdW": 0.72, "rev-vdW-DF2": 0.93, "ωB97M-V": 0.94}, "agreement": "The slab's 5 methods with dispersion agree on the sign, and span 0.22 eV, or 24% of r²SCAN+rVV10's value."}, {"quantity": "reaction energy with all the products on the surface, from the reactants apart", "eV": {"r²SCAN+rVV10": -2.02, "HSE06-D3(BJ)": -2.16, "optB88-vdW": -2.21, "rev-vdW-DF2": -1.81, "ωB97M-V": -2.18}, "agreement": "The slab's 5 methods with dispersion agree on the sign, and span 0.40 eV, or 20% of r²SCAN+rVV10's value."}, {"quantity": "reaction energy with the by-product in the gas, from the reactants apart", "eV": {"r²SCAN+rVV10": -1.41, "HSE06-D3(BJ)": -1.36, "optB88-vdW": -1.38, "rev-vdW-DF2": -1.25, "ωB97M-V": -1.51}, "agreement": "The slab's 5 methods with dispersion agree on the sign, and span 0.26 eV, or 18% of r²SCAN+rVV10's value."}, {"quantity": "the same, with the product in its settled form", "eV": {"r²SCAN+rVV10": -1.55, "HSE06-D3(BJ)": -1.52, "optB88-vdW": -1.55, "rev-vdW-DF2": -1.37, "ωB97M-V": -1.65}, "agreement": "The slab's 5 methods with dispersion agree on the sign, and span 0.28 eV, or 18% of r²SCAN+rVV10's value."}, {"quantity": "desorption energy of the by-product, which includes the surface's relaxation afterwards, with no barrier searched for", "eV": {"r²SCAN+rVV10": 0.61, "HSE06-D3(BJ)": 0.79, "optB88-vdW": 0.82, "rev-vdW-DF2": 0.57, "ωB97M-V": 0.68}, "agreement": "The slab's 5 methods with dispersion agree on the sign, and span 0.25 eV, or 41% of r²SCAN+rVV10's value."}], "states": [{"state": "the saddle", "is": "a saddle", "energy_eV": 0.93, "lengths_Å": {"H93–Si104": 2.08, "Si102–O92": 1.75, "O92–H93": 1.05, "Si102–Si104": 2.88}, "angles_deg": {"O92–H93–Si104": 146, "Si102–Si104–H93": 46, "H93–O92–Si102": 91, "Si104–Si102–O92": 77}, "imaginary_wavenumber_per_cm": 458, "bonded_neighbours_Å": {"O92": "H93 1.05, Si71 1.72, Si102 1.75", "H93": "O92 1.05", "Si102": "O92 1.75, Cl109 2.03, Cl107 2.03, Cl108 2.09, Si104 2.88", "Si104": "Cl105 2.05, Cl106 2.08, Cl103 2.12, Si102 2.88"}, "bader_charges_e": {"O92": -1.57, "H93": 0.54, "Si102": 2.93, "Si104": 1.82}, "gap_eV": {"r²SCAN+rVV10": 3.93, "HSE06-D3(BJ)": 4.65}, "dipole_e_Å": -0.83}, {"state": "the path's end", "is": "a minimum", "energy_eV": -2.02, "lengths_Å": {"H93–Si104": 1.47, "Si102–O92": 1.61, "O92–H93": 3.04, "Si102–Si104": 4.62}, "bonded_neighbours_Å": {"O92": "Si102 1.61, Si71 1.62", "H93": "Si104 1.47", "Si102": "O92 1.61, Cl108 2.02, Cl109 2.02, Cl107 2.02", "Si104": "H93 1.47, Cl105 2.02, Cl106 2.02, Cl103 2.06"}, "bader_charges_e": {"O92": -1.68, "H93": -0.66, "Si102": 3.13, "Si104": 2.96}, "gap_eV": {"r²SCAN+rVV10": 6.27, "HSE06-D3(BJ)": 7.31}, "dipole_e_Å": -0.66}, {"state": "the surface after the step", "is": "a minimum", "lengths_Å": {"Si102–O92": 1.6}, "bonded_neighbours_Å": {"O92": "Si102 1.60, Si71 1.62", "Si102": "O92 1.60, Cl108 2.02, Cl109 2.02, Cl107 2.03"}, "bader_charges_e": {"O92": -1.68, "Si102": 3.13}, "gap_eV": {"r²SCAN+rVV10": 6.27, "HSE06-D3(BJ)": 7.33}, "band_edges_from_the_vacuum_eV": {"r²SCAN+rVV10": {"highest_filled": -8.38, "lowest_empty": -2.11}, "HSE06-D3(BJ)": {"highest_filled": -9.24, "lowest_empty": -1.91}}, "dipole_e_Å": -0.64}, {"state": "the settled product", "bonded_neighbours_Å": {"O92": "Si102 1.60, Si71 1.62", "Si102": "O92 1.60, Cl109 2.01, Cl108 2.02, Cl107 2.05"}, "bader_charges_e": {"O92": -1.68, "Si102": 3.13}, "gap_eV": {"r²SCAN+rVV10": 6.26, "HSE06-D3(BJ)": 7.41}, "dipole_e_Å": -0.66}], "notes_on_the_results": {"doubts": ["Another proposed path, which might be lower, came to nothing in DFT. It reacted in another way first."]}}], "rates": {"about": "Rates are by transition-state theory, from each named method's energies on r²SCAN+rVV10's structures, with a value for each temperature. The spread is the range of the methods' logarithms. rev-vdW-DF2 and optB88-vdW are close kin, so their agreement shows little. Gases are ideal, with their translation, rigid rotation, symmetry number and spin. Calculated vibrations are r²SCAN+rVV10's harmonic ones, of the whole molecule and of the surface's light atoms that it engages. A small imaginary one counts as real, and any under 50 cm⁻¹ is raised to that. Estimated vibrations come from a rule of ours, which turns a gas's rigid motions into soft vibrations and is fitted to calculated ones, so their prefactors are only typical ones. On 919 calculated states, most of them outside that fit, it misses the free energy's thermal part by 12% on average (about 13-fold in a rate at 280 °C), and by far more with bulky ligands, so it's shifted to match a like calculated state where there is one. Every site is taken to cover 0.2 nm², to match the calculated one, to ignore its neighbours and to trap each molecule that strikes it while it's empty. Desorption follows from that by detailed balance. “At once” marks a constant over kT/h, about 10¹³ s⁻¹, where this theory fails and no spread is given. A reaction's rate is how fast an unreacted site is converted for good, if that were its only reaction. A product can fall back until its by-product leaves, or until a further step uses it up, which is assumed to take a second. Only the time that a site spends unreacted is counted, so a rate can exceed that step's. The rate includes the wait for a molecule, so it can't exceed the collisions, and methods that all reach that limit may still differ on the barrier. Tunnelling, other conformers and a weakly bound molecule's free gliding are left out, so the spread isn't the whole error. These are single steps on an ideal face, and not rates of growth.", "celsius": [150, 250, 350, 450], "gas_pressure_Pa": 10, "log10_collisions_with_a_site_per_second": [4.2, 4.1, 4.1, 4.1], "the_whole_molecule": {"vibrations": "calculated", "entropy_of_adsorption_J_per_mol_K_at_250_C_and_1_bar": -174, "desorption": {"log10_prefactor_per_second_at_250_C": 17.0, "arrhenius_activation_energy_eV_at_250_C": {"r²SCAN+rVV10": 0.66, "rev-vdW-DF2": 0.58, "optB88-vdW": 0.91, "HSE06-D3(BJ)": 0.86, "ωB97M-V": 0.73}, "log10_rate_constant_per_second": {"r²SCAN+rVV10": [9.1, 10.6, 11.6, 12.3], "rev-vdW-DF2": [10.0, 11.4, 12.3, 12.9], "optB88-vdW": [6.1, 8.2, 9.6, 10.6], "HSE06-D3(BJ)": [6.8, 8.8, 10.1, 11.0], "ωB97M-V": [8.3, 10.0, 11.1, 11.9], "spread": [3.9, 3.2, 2.7, 2.3]}}, "log10_share_of_sites_taken_if_it_did_not_react": {"r²SCAN+rVV10": [-4.9, -6.5, -7.5, -8.3], "rev-vdW-DF2": [-5.8, -7.2, -8.2, -8.8], "optB88-vdW": [-1.9, -4.1, -5.5, -6.5], "HSE06-D3(BJ)": [-2.6, -4.6, -6.0, -6.9], "ωB97M-V": [-4.1, -5.9, -7.0, -7.8], "spread": [3.9, 3.1, 2.7, 2.3]}}, "reactions": [{"equation": "O–H* + Si₂Cl₆ → O–Si(SiCl₃)Cl₂* + HCl", "vibrations": "calculated", "over_its_transition_state_from_the_bound_molecule": {"log10_prefactor_per_second_at_250_C": 11.4, "arrhenius_activation_energy_eV_at_250_C": {"r²SCAN+rVV10": 0.76, "rev-vdW-DF2": 0.78, "optB88-vdW": 0.87, "HSE06-D3(BJ)": 0.89, "ωB97M-V": 0.83}, "log10_rate_constant_per_second": {"r²SCAN+rVV10": [2.3, 4.0, 5.2, 6.0], "rev-vdW-DF2": [2.0, 3.8, 5.0, 5.9], "optB88-vdW": [1.0, 3.0, 4.4, 5.3], "HSE06-D3(BJ)": [0.8, 2.8, 4.2, 5.2], "ωB97M-V": [1.5, 3.4, 4.6, 5.6], "spread": [1.5, 1.2, 1.0, 0.8]}}, "log10_reverse_rate_constant_per_second": {"r²SCAN+rVV10": [-0.8, 1.5, 3.0, 4.2], "rev-vdW-DF2": [-1.0, 1.3, 2.9, 4.0], "optB88-vdW": [-1.9, 0.6, 2.3, 3.5], "HSE06-D3(BJ)": [-1.6, 0.9, 2.5, 3.7], "ωB97M-V": [-1.3, 1.1, 2.7, 3.9], "spread": [1.1, 0.9, 0.7, 0.7]}, "desorption_of_its_by_product": {"log10_prefactor_per_second_at_250_C": 15.2, "arrhenius_activation_energy_eV_at_250_C": {"r²SCAN+rVV10": 0.31, "rev-vdW-DF2": 0.29, "optB88-vdW": 0.33, "HSE06-D3(BJ)": 0.32, "ωB97M-V": 0.25}, "log10_rate_constant_per_second": {"r²SCAN+rVV10": [11.4, 12.2, 12.6, 13.0], "rev-vdW-DF2": [11.6, 12.3, 12.8, 13.1], "optB88-vdW": [11.2, 11.9, 12.4, 12.8], "HSE06-D3(BJ)": [11.3, 12.0, 12.5, 12.9], "ωB97M-V": [12.2, 12.8, "at once", "at once"], "spread": [1.0, 0.9, null, null]}}, "log10_chance_that_a_colliding_molecule_reacts_before_it_leaves": {"r²SCAN+rVV10": [-6.8, -6.6, -6.5, -6.3], "rev-vdW-DF2": [-8.0, -7.6, -7.2, -7.0], "optB88-vdW": [-5.1, -5.2, -5.3, -5.3], "HSE06-D3(BJ)": [-6.0, -5.9, -5.9, -5.8], "ωB97M-V": [-6.9, -6.7, -6.5, -6.3], "spread": [2.9, 2.4, 1.9, 1.7]}, "log10_rate_per_site_per_second_if_it_were_the_only_reaction": {"r²SCAN+rVV10": [-2.6, -2.5, -2.3, -2.2], "rev-vdW-DF2": [-3.8, -3.4, -3.1, -2.9], "optB88-vdW": [-0.9, -1.0, -1.1, -1.2], "HSE06-D3(BJ)": [-1.8, -1.8, -1.8, -1.7], "ωB97M-V": [-2.7, -2.5, -2.4, -2.2], "spread": [2.9, 2.4, 2.0, 1.7]}}, {"equation": "O–H* + Si₂Cl₆ → O–SiCl₃* + SiHCl₃", "vibrations": "calculated and estimated", "over_its_transition_state_from_the_bound_molecule": {"log10_prefactor_per_second_at_250_C": 11.4, "log10_rate_constant_per_second": {"r²SCAN+rVV10": [-8.6, -4.8, -2.2, -0.3], "rev-vdW-DF2": [-7.7, -4.0, -1.6, 0.2], "optB88-vdW": [-9.0, -5.1, -2.5, -0.6], "HSE06-D3(BJ)": [-8.9, -5.0, -2.4, -0.5], "ωB97M-V": [-9.4, -5.5, -2.8, -0.8], "spread": [1.7, 1.5, 1.2, 1.0]}}, "log10_rate_per_site_per_second_if_it_were_the_only_reaction": {"r²SCAN+rVV10": [-13.5, -11.3, -9.7, -8.6], "rev-vdW-DF2": [-13.5, -11.3, -9.7, -8.6], "optB88-vdW": [-11.0, -9.2, -8.0, -7.1], "HSE06-D3(BJ)": [-11.5, -9.6, -8.3, -7.4], "ωB97M-V": [-13.6, -11.3, -9.8, -8.6], "spread": [2.6, 2.1, 1.8, 1.5]}}]}, "run_times": ["placing of the adsorbate's starts, by geometry alone: 3 s on 4 vCPUs (AMD EPYC).", "relaxations with a learned potential, and not DFT, 2 runs (109 atoms): 1 to 45 s each on one shared H100.", "anneals by molecular dynamics, and relaxations with a learned potential, and not DFT, 3 runs (104 to 109 atoms): 18 to 50 s each on one shared H100.", "search for poses with the learned potential PET-MAD-S 1.6.0 and D3 (109 atoms): 1,419 s on 16 vCPUs (AMD EPYC).", "r²SCAN+rVV10 relaxation, with the learned potential PET-MAD choosing the steps, 13 runs (101 to 109 atoms): 36 to 251 s each on 16 vCPUs (AMD EPYC, Intel Xeon).", "r²SCAN+rVV10 single point, with a search for lower electronic states, 16 runs (101 to 109 atoms): 43 to 161 s each on 16 vCPUs (AMD EPYC, Intel Xeon).", "r²SCAN+rVV10 relaxation of a molecule in the DFT code, with the learned potential PET-MAD choosing the steps, 3 runs (2 to 8 atoms): 21 to 34 s each on 8 vCPUs (Intel Xeon).", "r²SCAN+rVV10 single point of a molecule in the DFT code, with a search for lower electronic states, 3 runs (2 to 8 atoms): 23 to 100 s each on 8 vCPUs (Intel Xeon).", "search for the step's paths with the learned potential PET-MAD and D3(BJ), 2 runs (109 atoms): 4,438 to 5,671 s each on 16 vCPUs (AMD EPYC, Intel Xeon).", "first guesses at the step's saddles with the learned potential PET-MAD and D3(BJ), 2 runs (109 atoms): 343 to 585 s each on 16 vCPUs (AMD EPYC, Intel Xeon).", "searches for saddles and their ends with a learned potential, and not DFT, 6 runs (109 atoms): 63 to 739 s each on one shared H100.", "turning groups about their bonds, with no energies, 2 runs: 2 s each on 4 vCPUs (AMD EPYC).", "checks of the proposed structures with the learned potential PET-MAD and D3(BJ), 2 runs (109 atoms): 267 to 442 s each on 8 vCPUs (AMD EPYC, Intel Xeon).", "r²SCAN+rVV10 search for saddles and their ends in the DFT code, with the learned potential PET-MAD choosing the steps, 2 runs (109 atoms): 792 to 1,347 s each on 32 vCPUs (AMD EPYC).", "rev-vdW-DF2 single point of a molecule in the DFT code, with a search for lower electronic states, 3 runs (2 to 8 atoms): 20 to 38 s each on 8 vCPUs (Intel Xeon).", "optB88-vdW single point of a molecule in the DFT code, with a search for lower electronic states, 3 runs (2 to 8 atoms): 19 to 40 s each on 8 vCPUs (Intel Xeon).", "HSE06-D3(BJ) single point of a molecule in the DFT code, with a search for lower electronic states (8 atoms): 50 s on 16 vCPUs (Intel Xeon).", "ωB97M-V single point of a molecule in the DFT code, with a search for lower electronic states (8 atoms): 168 s on 16 vCPUs (Intel Xeon).", "HSE06-D3(BJ) single point of a molecule in the DFT code, with a search for lower electronic states, 2 runs (2 to 5 atoms): 18 to 33 s each on 8 vCPUs (Intel Xeon).", "ωB97M-V single point of a molecule in the DFT code, with a search for lower electronic states, 2 runs (2 to 5 atoms): 53 to 138 s each on 8 vCPUs (Intel Xeon).", "rev-vdW-DF2 single point, with a search for lower electronic states, 3 runs (101 to 109 atoms): 30 to 80 s each on 16 vCPUs (AMD EPYC, Intel Xeon).", "optB88-vdW single point, with a search for lower electronic states, 3 runs (101 to 109 atoms): 28 to 51 s each on 16 vCPUs (AMD EPYC, Intel Xeon).", "HSE06-D3(BJ) single point, with a search for lower electronic states (101 atoms): 16 s on one H200.", "ωB97M-V single point, with a search for lower electronic states (101 atoms): 32 s on one H200.", "rev-vdW-DF2 single points on 5 structures in the DFT code, with a search for lower electronic states (109 atoms): 187 s on 16 vCPUs (AMD EPYC).", "optB88-vdW single points on 5 structures in the DFT code, with a search for lower electronic states (109 atoms): 500 s on 16 vCPUs (Intel Xeon).", "HSE06-D3(BJ) single points on 5 structures in the DFT code, with a search for lower electronic states (109 atoms): 1,445 s on 16 vCPUs (Intel Xeon).", "ωB97M-V single points on 5 structures in the DFT code, with a search for lower electronic states (109 atoms): 4,064 s on 16 vCPUs (Intel Xeon).", "HSE06-D3(BJ) single point, with a search for lower electronic states, 2 runs (104 to 109 atoms): 180 to 410 s each on 16 vCPUs (AMD EPYC, Intel Xeon).", "ωB97M-V single point, with a search for lower electronic states, 2 runs (104 to 109 atoms): 474 to 550 s each on 16 vCPUs (AMD EPYC).", "rev-vdW-DF2 single points on 4 structures in the DFT code, with a search for lower electronic states (109 atoms): 464 s on 16 vCPUs (Intel Xeon).", "optB88-vdW single points on 4 structures in the DFT code, with a search for lower electronic states (109 atoms): 389 s on 16 vCPUs (Intel Xeon).", "HSE06-D3(BJ) single points on 4 structures in the DFT code, with a search for lower electronic states (109 atoms): 593 s on 16 vCPUs (AMD EPYC).", "ωB97M-V single points on 4 structures in the DFT code, with a search for lower electronic states (109 atoms): 6,570 s on 16 vCPUs (Intel Xeon).", "r²SCAN+rVV10 force constants by finite differences in the DFT code, 6 runs (101 to 109 atoms): 179 to 1,945 s each on 16 vCPUs (AMD EPYC, Intel Xeon).", "r²SCAN+rVV10 force constants by finite differences in the DFT code, 2 runs (2 to 8 atoms): 82 to 357 s each on 8 vCPUs (Intel Xeon).", "single points of a molecule or a capped cluster in HSE06-D3(BJ), ωB97M-V, r²SCAN+rVV10, in a triple-zeta basis, in the DFT code, 8 runs (2 to 20 atoms): 6 to 65 s each on 8 vCPUs (Intel Xeon).", "CCSD(T) of a molecule or a capped cluster in a triple-zeta basis, with MP2 in a quadruple-zeta one, in the DFT code, 2 runs (2 to 12 atoms): 9 to 71 s each on 8 vCPUs (Intel Xeon).", "CCSD(T) of a molecule or a capped cluster in a triple-zeta basis, with MP2 in a quadruple-zeta one, in the DFT code (8 atoms): 104 s on 16 vCPUs (Intel Xeon).", "CCSD(T) of a molecule or a capped cluster in a triple-zeta basis, with MP2 in a quadruple-zeta one, in the DFT code, 5 runs (18 to 20 atoms): 63 to 350 s each on 32 vCPUs (AMD EPYC, Intel Xeon)."]}